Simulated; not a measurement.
{"formula": "GeSi", "space_group": "C2/m", "property": "band gap under pressure", "method": {"name": "r²SCAN, from cells of slightly less and more volume with the shape and atoms relaxed, at 0 K", "program": "dft", "known_error": "In our tests of r²SCAN on nine mostly stiff crystals without moments, the gap's dE/d ln V was on average 1.0 eV from the measured one and its dE/dP 7 meV per GPa, though a soft crystal's error per GPa can be many times that."}, "caution": "Some of these results are doubtful; see the notes after them.", "values": {"gap_slope_with_pressure_meV_per_GPa": 6.1, "gap_slope_with_log_volume_eV": -0.48, "least_direct_gap_slope_with_log_volume_eV": 0.1, "hydrostatic_bulk_modulus_GPa": 78.8}, "structure": {"cell": {"a": 17.648, "b": 3.922, "c": 7.619, "beta": 90.57}, "sites": [["Ge", "4i", 0.0579, 0, 0.4107], ["Ge", "4i", 0.2999, 0, 0.254], ["Ge", "4i", 0.3698, 0, 0.9812], ["Si", "4i", 0.0565, 0, 0.083], ["Si", "4i", 0.2781, 0, 0.7481], ["Si", "4i", 0.3677, 0, 0.5248]], "relaxed_in": "r²SCAN", "starting_structure": "a calculated one from the Open Quantum Materials Database"}, "ground_state": {"method": "r²SCAN", "program": "dft", "energy_above_hull_meV_per_atom": 58, "band_gap_eV": 1.02, "magnetic_order": "none"}, "notes_on_the_results": {"notes": ["With 2% less and more volume (steps of 0.02 in ln V), and the shape and atoms relaxed, the pressure changes by +1.65 and −1.51 GPa, which is a bulk modulus of 78.8 GPa. Each 1% of volume changes a by 0.35%, b by 0.34% and c by 0.31%, and the angles too.", "The r²SCAN gap changes by +8 meV when squeezed and by −11 meV when stretched, so dE/d ln V is −0.48 eV and dE/dP is 6.1 meV per GPa.", "The least direct gap changes by −3 meV when squeezed and by +1 meV when stretched, so its dE/d ln V is 0.10 eV and its dE/dP is −1.3 meV per GPa. The two sides differ, so that slope is rough.", "A slope of under 1 eV in the volume is within the method's error, so even its sign is unsure.", "The remaining notes are on the crystal's structure and ground state.", "Another structure of this formula, one from the Materials Project in space group P2_1, lies 50 meV per atom below the crystal.", "At its size, the gap in r²SCAN is typically 20 to 40% too narrow, by our tests, and can be under half the real one."]}, "run_times": {"this_property": ["r²SCAN relaxation in a fixed cell, 7 runs (12 atoms, 160 k-points): from 10 s (3 steps) to 19 s (4 steps) on 16 vCPUs (AMD EPYC), summing to 99 s.", "r²SCAN single point with band energies, 3 runs (12 atoms, 36 k-points, bands at 30 k-points): 12 to 13 s each on 4 vCPUs (Intel Xeon), summing to 37 s.", "Together these used 29 vCPU-minutes."]}}